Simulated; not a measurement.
{"formula": "Bi2Cu5B4O14", "space_group": "P-1", "property": "dielectric response", "method": {"name": "r²SCAN finite displacements for the vibrations and the Born charges, by forces and Berry phases, and HSE06 perturbation theory for the electronic permittivity, at 0 K, in its magnetic order and averaged over that order's domains", "program": "dft", "known_error": "In our tests of this method on magnetic insulators in which HSE06 gave a value, most of them with a U, the electronic permittivity was typically 5% from the measured one (12 crystals, whose mean errors reached 10%), and the static one typically 7% (15, many measured at room temperature, whose mean errors reached 21%)."}, "notes": ["Perturbation theory here doesn't take r²SCAN with spin, so the electronic permittivity is HSE06's, on the same structure.", "The indices and the reflectance, at normal incidence, hold well below the gap and above the vibrations, and the polarisability is by Clausius and Mossotti's relation. A single permittivity is a mean over directions, and the single index and the reflectance follow from the mean electronic permittivity. The principal indices are listed lowest first, and the birefringence is their spread.", "Tensors have x along a and y in the plane of a and b, and a Born tensor is that of the atom at its site's listed position, with a row for each direction of the field. An element's sites are numbered in the structure's order.", "The listed frequencies are harmonic, at Γ and transverse, with each degenerate set given once. Stability away from Γ wasn't calculated.", "The values leave out spin–orbit coupling.", "The remaining notes are on the crystal's structure and ground state.", "r²SCAN binds monovalent Cu in oxides too weakly against divalent Cu and the metal, by about 0.1 eV for each Cu atom in our test against measurement. So it makes Cu₂O unstable against CuO and Cu, though the real one is stable.", "r²SCAN can choose the wrong magnetic order, or give one to a crystal that really has none."], "caution": "Some of these results are doubtful; see the notes after them.", "structure": {"cell": {"a": 3.525, "b": 9.123, "c": 10.129, "alpha": 68.03, "beta": 81.93, "gamma": 83.18}, "sites": [["Bi", "2i", 0.0104, 0.3551, 0.3275], ["Cu", "1a", 0, 0, 0], ["Cu", "1e", 0.5, 0.5, 0], ["Cu", "1f", 0.5, 0, 0.5], ["Cu", "2i", 0.4494, 0.8216, 0.8475], ["B", "2i", 0.0124, 0.8663, 0.3087], ["B", "2i", 0.3672, 0.7053, 0.1683], ["O", "2i", 0.0663, 0.1273, 0.5585], ["O", "2i", 0.1023, 0.0116, 0.8086], ["O", "2i", 0.1454, 0.3431, 0.118], ["O", "2i", 0.215, 0.7298, 0.294], ["O", "2i", 0.3874, 0.8276, 0.0399], ["O", "2i", 0.4426, 0.8031, 0.6648], ["O", "2i", 0.4905, 0.5534, 0.178]], "relaxed_in": "r²SCAN", "starting_structure": "a calculated one from the Open Quantum Materials Database"}, "values": {"static_permittivity": 9.95, "electronic_permittivity": 3.74, "ionic_permittivity": 6.22, "refractive_index": 1.93, "principal_refractive_indices": [1.832, 1.953, 2.008], "birefringence": 0.176, "reflectance_below_the_gap": 0.101, "electronic_polarisability_Å3_per_formula_unit": 34.0, "static_permittivity_tensor": [[12.6, 0.36, -0.27], [0.36, 7.79, -2.26], [-0.27, -2.26, 9.44]], "electronic_permittivity_tensor": [[3.59, -0.21, -0.1], [-0.21, 3.66, -0.17], [-0.1, -0.17, 3.95]], "born_charges_e": [{"site": "Bi", "mean": 3.85, "tensor": [[4.61, -0.22, -0.32], [0.09, 2.9, -1.02], [-0.06, -0.93, 4.06]]}, {"site": "Cu1", "mean": 1.9, "tensor": [[1.66, -0.25, 0.07], [-0.52, 2.06, 0.3], [0.07, 0.23, 1.98]]}, {"site": "Cu2", "mean": 1.75, "tensor": [[1.54, 0.06, -0.27], [0.34, 1.35, -0.34], [-0.43, -0.08, 2.37]]}, {"site": "Cu3", "mean": 1.9, "tensor": [[1.62, -0.1, -0.44], [-0.34, 2.05, -0.43], [-0.18, -0.8, 2.02]]}, {"site": "Cu4", "mean": 1.67, "tensor": [[1.5, -0.32, 0.15], [-0.42, 1.86, 0.26], [0.15, 0.28, 1.64]]}, {"site": "B1", "mean": 2.5, "tensor": [[1.04, -0.62, 0.08], [-0.75, 2.62, 0.13], [0.14, 0.73, 3.83]]}, {"site": "B2", "mean": 2.38, "tensor": [[0.76, -0.66, -0.23], [-0.59, 3.76, 0.14], [-0.3, -0.38, 2.62]]}, {"site": "O1", "mean": -2.01, "tensor": [[-1.21, 0.21, 0.17], [0.29, -1.48, -0.27], [-0.03, -0.15, -3.35]]}, {"site": "O2", "mean": -1.77, "tensor": [[-1.15, 0.29, -0.29], [0.53, -1.74, 0.49], [-0.36, 0.32, -2.41]]}, {"site": "O3", "mean": -1.69, "tensor": [[-1.77, 0.26, 0.45], [0.05, -1.27, 0.28], [0.39, -0.11, -2.04]]}, {"site": "O4", "mean": -1.93, "tensor": [[-0.92, 0.71, 0.34], [0.71, -2.83, -0.93], [0.39, -0.92, -2.05]]}, {"site": "O5", "mean": -1.67, "tensor": [[-0.97, 0.2, -0.05], [0.24, -1.85, 0.34], [-0.06, 0.43, -2.2]]}, {"site": "O6", "mean": -1.97, "tensor": [[-2.59, -0.22, 0.07], [-0.19, -1.69, 0.17], [0.07, 0.7, -1.64]]}, {"site": "O7", "mean": -2.13, "tensor": [[-1.72, 0.51, -0.03], [0.29, -3.0, 0.64], [-0.07, 0.36, -1.65]]}], "infrared_active_frequencies_cm-1": [49, 84, 102, 103, 118, 129, 134, 168, 172, 182, 188, 193, 204, 233, 253, 265, 277, 324, 339, 400, 408, 430, 452, 462, 467, 533, 550, 573, 589, 659, 679, 693, 709, 855, 1016, 1210, 1296, 1312, 1344], "permittivity_that_each_adds": [0.05, 1.4, 0.42, 0.83, 0.17, 0.12, 0.12, 0.06, 0.07, 0.06, 0.22, 0.1, 0.3, 0.08, 0.04, 0.2, 0.03, 0.06, 0.13, 0.35, 0.21, 0.11, 0.02, 0.03, 0.26, 0.09, 0.08, 0.01, 0.01, 0.02, 0.04, 0.03, 0.01, 0.0, 0.01, 0.22, 0.07, 0.15, 0.04], "other_optical_frequencies_cm-1": [50, 79, 96, 101, 115, 130, 149, 176, 195, 219, 223, 260, 316, 338, 382, 395, 422, 452, 474, 516, 532, 551, 578, 656, 659, 680, 708, 865, 1001, 1205, 1287, 1333, 1400], "highest_polar_longitudinal_frequency_cm-1": 1421}, "ground_state": {"method": "r²SCAN", "program": "dft", "energy_above_hull_meV_per_atom": 28, "magnetic_order": "ferrimagnetic"}, "notes_on_the_results": {"notes": ["Of the 6.22 that the ions add to the mean permittivity, 1.40 comes from the vibration at 84 cm⁻¹ (kinetic energy 48% Cu, 30% Bi and 20% O) and 0.83 from that at 103 cm⁻¹ (53% Cu, 29% Bi and 15% O). The polar vibrations' mean frequency, weighted by what each adds and taken over inverse squares, is 128 cm⁻¹. That leaves out those under 84 cm⁻¹, which together add only 0.05.", "The lowest optical vibration's kinetic energy is 56% Cu, 28% O and 15% Bi, and the highest one's 72% B and 28% O.", "Where the gap without exact exchange is narrow or closed, as it is here, HSE06's electronic permittivity can be far off.", "The structure's symmetry forbids piezoelectricity.", "For comparison, the crystal was relaxed again and calculated wholly in PBEsol, with a U of 7 eV on Cu. Its volume there is 0.5% smaller. Its gap on the k-mesh is then 1.80 eV. That gives a mean electronic permittivity of 4.56 and a static one of 10.6, with the lowest vibration at 45 cm⁻¹. That relaxation, and any run in PBEsol with phonons or Berry phases, count in this record's times, but not in its values.", "The remaining notes are on the crystal's structure and ground state.", "The crystal's relaxation began in space group P1 with 25 atoms in the primitive cell, and ended within 0.03 Å of the higher symmetry of space group P-1.", "Without a U, the gap in r²SCAN of a compound with moments on an open d shell can be several times too narrow."]}, "run_times": {"this_property": ["r²SCAN finite-difference Γ-point phonons with their ground state (25 atoms, 60 k-points, spin-polarised): 48 min on 16 vCPUs (Intel Xeon).", "r²SCAN single point with Berry-phase polarisation, 151 runs (25 atoms, 96 k-points, spin-polarised): 22 to 89 s each on 16 vCPUs, summing to 2.0 h.", "HSE06 single point (25 atoms, 16 k-points, spin-polarised): 1.8 min on 16 vCPUs (Intel Xeon).", "HSE06 DFPT permittivity and Born charges with their ground state (25 atoms, 16 k-points, further k-points of its own for the field's response, spin-polarised): 8.3 min on 32 vCPUs (Intel Xeon).", "PBEsol+U single point, 3 runs (25 atoms, spin-polarised): from 17 s (42 k-points) to 28 s (144 k-points) on 16 vCPUs (AMD EPYC), summing to 62 s.", "PBEsol+U search for the lowest filling of the orbitals (25 atoms, 12 k-points, spin-polarised, light settings): 40 s on 4 vCPUs (AMD EPYC).", "PBEsol+U relaxation (25 atoms, 42 k-points, spin-polarised, 9 steps): 42 s on 16 vCPUs (AMD EPYC).", "PBEsol+U single point with band energies, 2 runs (25 atoms, 144 k-points, spin-polarised): 27 s (bands at 30 k-points) and 44 s (bands at 132 k-points) on 16 vCPUs (AMD EPYC).", "PBEsol+U DFPT Γ-point phonons, permittivity and Born charges with their ground state (25 atoms, 60 k-points, further k-points of its own for the field's response, spin-polarised): 6.3 min on 16 vCPUs (Intel Xeon).", "Together these used 53 vCPU-hours."]}}